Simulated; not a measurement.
{"formula": "TeSe5", "space_group": "C2", "property": "phonon-limited carrier mobility", "of": {"carriers": "holes"}, "method": {"name": "Iterated Boltzmann equation with all phonons and electron–phonon matrix elements in PBEsol at the structure given, dipoles and quadrupoles included, on bands that our own script fitted to HSE06's, with spin–orbit coupling in the bands but not in the permittivities", "program": "ABINIT 10.8.3, and our DFT code for HSE06's bands", "known_error": "It leaves out defects, dopants, polarons and two-phonon scattering, and our tests, in which ten mobilities came out 0.7 to 3.2 times those measured, had no run so far from convergence."}, "notes": ["The conductivity mass is the harmonic mean over three axes.", "Values without an axis are means over directions.", "The remaining notes are on the crystal's structure and ground state.", "Without spin–orbit coupling, a narrow gap in r²SCAN+rVV10 of a compound of Sb, Te, Hg or Tl can be too wide as well as too narrow."], "caution": "Some of these results are doubtful; see the notes after them.", "structure": {"cell": {"a": 7.541, "b": 4.278, "c": 10.382, "beta": 90.66}, "sites": [["Te", "2a", 0, 0, 0], ["Se", "2b", 0, 0.9516, 0.5], ["Se", "4c", 0.1146, 0.6126, 0.3391], ["Se", "4c", 0.1149, 0.6164, 0.824]], "relaxed_in": "r²SCAN+rVV10", "starting_structure": "a calculated one, made by putting other elements into a structure from the Materials Project or the Crystallography Open Database and relaxing it with the learned potential PET-OMat"}, "values": {"drift_mobility_300K_cm2_per_V_s": 180, "principal_drift_mobility_300K_cm2_per_V_s": [64, 200, 270], "weighted_mobility_300K_cm2_per_V_s": 240, "diffusion_coefficient_300K_cm2_per_s": 4.7, "momentum_relaxation_time_300K_fs": 40, "acoustic_branches_share_of_resistance_to_nearest_5_percent": null, "conductivity_mass_300K_in_electron_masses": 0.4, "principal_conductivity_mass_300K_in_electron_masses": [0.29, 0.42, 0.6], "density_of_states_mass_of_all_valleys_300K_in_electron_masses": 1.2, "effective_density_of_states_300K_1e19_per_cm3": 3.4, "modelled_seebeck_coefficient_at_1e18_per_cm3_300K_microvolt_per_K": 430, "modelled_highest_power_factor_300K_microwatt_per_cm_K2": 16, "electronic_permittivity": 12.5, "static_permittivity": 15.4, "highest_phonon_energy_meV": 30}, "ground_state": {"method": "r²SCAN+rVV10", "program": "our DFT code", "energy_above_hull_meV_per_atom": 1, "magnetic_order": "none"}, "notes_on_the_results": {"notes": ["The mobility isn't shown to be converged with the carriers' mesh of wavevectors.", "Its two meshes differ by a factor of 1.5 or more, so the mobility and what follows from it may be far off.", "The power factor isn't converged with the carriers' mesh of wavevectors.", "Te and Se are ordered here on sites with like surroundings, over which a real sample may mix them at random. The mobility is the ordered model's. Order can split the bands' edges, and scattering by disorder is left out, so the disordered alloy's may be several times lower.", "Of the holes, 50% lie in four valleys near k = (0.79, 0.39, −0.04) in the cell's reciprocal vectors, 47% in two valleys near k = (1, 0.21, 0) in the cell's reciprocal vectors (7 meV further from the gap) and 3% in two valleys at the zone-boundary point k = (0.5, 0.5, 0) in the cell's reciprocal vectors (65 meV further from the gap). HSE06 can misplace one valley against another by 0.1 eV, which could change the mobility severalfold. The valleys' places and number are PBEsol's.", "The acoustic phonons' share of the resistance wasn't found, since a run with them alone didn't converge.", "The permittivities are PBEsol's, with its gap widened by 0.73 eV, as much as HSE06 widens it between PBEsol's edges. 1/ε∞ − 1/ε₀, together with the polar phonons' energy, sets how strongly those of long wavelength scatter. At shorter wavelengths the scattering keeps more of PBEsol's own screening.", "The Seebeck coefficient and the power factor are from a model with these carriers alone, in which the conductivity is a power of the energy, fitted to the Boltzmann equation's solution. The power factor is the highest within the doping that the model covers, at about 2 × 10¹⁹ per cm³. The model leaves out scattering by dopants, screening by their carriers, and phonon drag. In our tests on 19 samples of seven crystals, within the doping that it covers, it gave 0.3 to 1.4 times the measured Seebeck coefficients, and typically 0.8 times. It gave 1.2 to 6 times four measured power factors. With a third as many wavevectors the power factor is 612% higher, so it isn't converged and is probably too high.", "With PBEsol's own bands (conductivity mass 0.45 mₑ) and electronic permittivity (15.8), the mobility would be about 0.27 times as high. With a third as many wavevectors for the carriers, the mobility is 520% higher, so the value isn't converged. That is for the mean. The coarser mesh gives principal values of 44, 510 and 2,700, so the mobility isn't converged in any direction. That coarser mesh, or one like it, gave the values on PBEsol's own bands, which may be far off.", "The remaining notes are on the crystal's structure and ground state.", "The crystal's relaxation began in space group P1 with 6 atoms in the primitive cell, and ended within 0.03 Å of the higher symmetry of space group C2."]}, "run_times": {"this_property": ["ABINIT, PBEsol search for band valleys with its ground state (6 atoms, bands with spin–orbit coupling): 7.4 min on 32 vCPUs (AMD EPYC).", "ABINIT, PBEsol DFPT electron–phonon coupling with its ground state and iterative Boltzmann mobilities (6 atoms, 32-point q-mesh, k-meshes up to 28×28×14 near the band edge, bands with spin–orbit coupling): 89 min on 60 vCPUs (AMD EPYC)."]}}